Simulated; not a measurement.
{"formula": "Cu4Zn5Al", "space_group": "C2/m", "property": "optical response and colour of a metal", "method": {"name": "r²SCAN", "program": "dft", "known_error": "In our tests on 21 metals, its reflectance near 633 nm missed the measured one by 4 percentage points in the median, but by 19 to 28 in copper, TiN and AuAl₂, and in an earlier test by 38 in VN."}, "notes": ["The spectrum is that of independent particles, without local fields or spin–orbit coupling. The free electrons' damping isn't calculated, but taken as 0.1 eV. The transitions between bands are smeared by 0.1 eV, and their lifetimes, which would smooth peaks and dips, are left out.", "A reflectance is a flat surface's at normal incidence, and the colour is that of its mirror reflection in daylight. They and ε are means over polarisations. The film is free-standing and has that mean ε, and the sunlight is AM1.5G. The sphere is far smaller than the wavelength, and a value for a range is a mean over photon energy.", "r²SCAN puts the filled d bands of Cu too high, so any transitions from them begin too low, in a true metal by some tenths of an eV.", "The lowest plasmon is taken as the first energy at which ε₁ rises through zero with an ε₂ under 2, or under 5 if that zero is sharp. The strongest peak of energy loss can lie far higher. Over 8 eV ε₁ often grazes zero, so the plasmon can be many eV wide, and another zero could have counted. Its energy hasn't been tested against measurement."], "structure": {"cell": {"a": 12.728, "b": 3.943, "c": 6.234, "beta": 119.06}, "sites": [["Cu", "4i", 0.1764, 0, 0.4286], ["Cu", "4i", 0.4773, 0, 0.727], ["Zn", "2a", 0, 0, 0], ["Zn", "4i", 0.3261, 0, 0.2781], ["Zn", "4i", 0.3271, 0, 0.8759], ["Al", "2c", 0, 0, 0.5]], "relaxed_in": "r²SCAN", "starting_structure": "a calculated one from the Alexandria database"}, "values": {"unscreened_plasma_energy_of_free_electrons_eV": 7.08, "least_unscreened_plasma_energy_over_polarisations_eV": 5.96, "polarisation_of_plasmon_and_onset": "in the direction in which the crystal conducts best", "lowest_plasmon_eV": 13.61, "interband_onset_eV": null, "reflectance_percent": {"450 nm": 61, "550 nm": 71, "633 nm": 77, "650 nm": 78}, "permittivity_at_633_nm": {"ε1": -19, "ε2": 15}, "interband_ε2": {"0.5 eV": 102, "0.75 eV": 68, "1 eV": 39, "1.25 eV": 29, "1.5 eV": 24, "2 eV": 14, "3 eV": 11, "5 eV": 5.1}, "plasmonic_quality_−ε1/ε2_at_633_nm": 1.2, "colour_CIELAB": {"L*": 88, "a*": 1, "b*": 8, "C*": 8}, "sunlight_absorbed_by_an_opaque_piece_percent": 23, "daylight_through_a_10_nm_film_percent": 26, "width_of_hyperbolic_range_eV": 0.0, "absorption_of_a_small_sphere_in_water_um2_per_um3": {"400 to 700 nm": 17, "700 to 1350 nm": 2.5}, "mean_interband_ε2_from_800_to_2500_nm": 49}, "ground_state": {"method": "r²SCAN", "program": "dft", "energy_above_hull_meV_per_atom": 70, "magnetic_order": "none"}, "notes_on_the_results": {"notes": ["The free electrons' plasma energy is 7.08 eV (7.8 along b, 7.3 along c and 6.0 perpendicular to the bc plane). The plasmon is given for light polarised in the direction in which the crystal conducts best. With the transitions between bands, the lowest plasmon lies at 13.61 eV, where that polarisation's ε₁ rises through zero and ε₂, with the free electrons' part, is 0.95.", "For light polarised in the direction in which the crystal conducts best, the ε₂ of the transitions between bands is already over 1 at 0.3 eV, the lowest energy that is looked at, so no onset is given. A clear window, in which it stays under 1 just above the plasmon, is looked for only where the plasmon lies under 5 eV.", "At 633 nm, depending on the polarisation, the reflectance runs from 71 to 80%, a contrast of 9 points.", "The absorption of a small sphere of it in water has no strong, clear peak between 0.5 and 5 eV, but rises to 99 μm² per μm³ by 5 eV. The sphere's plasmon needs ε₁ near −3.5 and a small ε₂."]}, "run_times": {"this_property": ["r²SCAN single point with independent-particle optics (10 atoms, 480 k-points, 240-point k-mesh for the optics, 115 bands, k·p interpolation between the k-points): 44 s on 16 vCPUs (AMD EPYC)."]}}